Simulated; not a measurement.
{"formula": "Ca2Pd4InAs3", "space_group": "P-4m2", "property": "plasma frequency and Fermi velocity", "method": {"name": "r²SCAN", "program": "The DFT code and BoltzTraP2 26.3.1", "known_error": "In our tests on 28 metals, its plasma frequencies missed the measured ones by 13% in the median and were mostly too high, most of all in the magnets Fe and FeSn, at 1.7 and 2.6 times the measured."}, "notes": ["BoltzTraP2 interpolated the bands from 693 irreducible k-points. The sums over the Fermi surface are at 300 K, without spin–orbit coupling. The plasma frequency is Drude's, unscreened. All electrons are taken to have one mean free path λ, which isn't calculated. Correlations that make electrons heavier are left out."], "structure": {"cell": {"a": 4.217, "c": 11.004}, "sites": [["Ca", "2g", 0, 0.5, 0.2326], ["Pd", "1a", 0, 0, 0], ["Pd", "1b", 0.5, 0.5, 0], ["Pd", "2g", 0, 0.5, 0.6486], ["In", "1c", 0.5, 0.5, 0.5], ["As", "1d", 0, 0, 0.5], ["As", "2g", 0, 0.5, 0.8694]], "relaxed_in": "r²SCAN", "starting_structure": "a calculated one from the Alexandria database"}, "values": {"plasma_frequency_eV": 4.14, "rms_fermi_velocity_1e5_m_per_s": 5.14, "resistivity_times_mean_free_path_1e-16_ohm_m2": 15.2, "lowest_plasma_frequency_eV": 3.74, "highest_plasma_frequency_eV": 4.32, "resistivity_times_mean_free_path_along_best_axis_1e-16_ohm_m2": 13.4, "resistivity_times_mean_free_path_along_worst_axis_1e-16_ohm_m2": 20.5}, "ground_state": {"method": "r²SCAN", "program": "dft", "energy_above_hull_meV_per_atom": 80, "magnetic_order": "none"}, "notes_on_the_results": {"notes": ["The plasma frequency is 4.32 eV in the ab plane and 3.74 along c, with a root mean square of 4.14. On their own k-mesh, these sums have 0.48 states per eV and atom at the Fermi level.", "The resistivity times λ is 13.4 × 10⁻¹⁶ Ω m² in the ab plane and 20.5 along c, with a harmonic mean of 15.2."]}, "run_times": {"this_property": ["r²SCAN single point with band energies (10 atoms, 256 k-points, bands at 50 k-points): 31 s on 4 vCPUs (AMD EPYC).", "r²SCAN single point with band energies, 6 runs (10 atoms, 256 k-points): from 25 s (bands at 115 k-points) to 39 s (bands at 320 k-points) on 16 vCPUs (AMD EPYC), summing to 3.5 min.", "BoltzTraP2, band interpolation and Boltzmann transport, 4 runs (10 atoms, 6 bands): from 3 s (50 irreducible k-points) to 8 s (693 irreducible k-points) on 4 vCPUs (AMD EPYC), summing to 19 s.", "Together these used 59 vCPU-minutes."]}}